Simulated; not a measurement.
{"formula": "C7H3Br2NO5", "space_group": "P2_1/c", "property": "relaxed structure and formation energy", "method": {"name": "r²SCAN+rVV10", "program": "dft", "known_error": "On molecular and organic crystals with hydrogen in our tests, none with a Hubbard U, it put 14 formation energies 0.1 eV per atom below their measured enthalpies, and made volumes 5% too small, on average. Its competing phases and elements may have used any of our builds. Put on one zero, their energies agreed within 0.13 meV per atom in nine of ten, but about one magnetic run in fifty ended in another state."}, "notes": ["The hull is built from a list of measured and predicted phases of these elements, in the same method. Most of those were relaxed by a learned potential and then loosely by DFT, which in a few left the potential's cell as it was.", "The cohesive energy is relative to free atoms, and not to free molecules.", "An organic compound can lie far above the hull and still keep, since its bonds change only over high barriers.", "The groups are judged by their atoms' distances, and leave out bonds to metals.", "A label such as C1 counts that element's sites, in the structure's order.", "The formation energy is relative to graphite, H₂ molecules, O₂ molecules, N₂ molecules and solid Br₂.", "Our list of phases has no other structure of this formula, so none was compared."], "caution": "Some of these results are doubtful; see the notes after them.", "values": {"formation_energy_eV_per_atom": -0.33, "energy_above_hull_meV_per_atom": 401, "cohesive_energy_eV_per_atom": 4.94, "band_gap_eV": 1.8, "gap_is_direct": false, "least_direct_gap_eV": 1.87, "density_g_per_cm3": 2.54, "volume_Å3_per_atom": 12.4, "magnetic_order": "none", "covalent_groups_of_non_metals_per_formula_unit": {"C7H3Br2NO5": 1}, "dimensions_of_bonding": 0, "is_polar": false, "nearest_neighbours_Å": {"H–O": 0.99, "C–H": 1.08, "C–O": 1.23, "O–N": 1.23, "C–C": 1.37, "C–Br": 1.88}, "neighbours": {"C1 and C4": "2 C at 1.37 to 1.41 Å (121 to 122° apart) and 1 Br at 1.88 to 1.89 Å", "C2": "1 H at 1.08 Å and 2 C at 1.37 and 1.40 Å (C–C–C 120°)", "C3": "1 O at 1.32 Å and 2 C at 1.41 Å", "C5": "2 C at 1.41 Å and 1 N at 1.43 Å", "C6": "3 C (1 at 1.38, 1 at 1.41 and 1 at 1.50 Å)", "C7": "2 O at 1.23 and 1.30 Å (125° apart) and 1 C at 1.50 Å", "H1": "1 C at 1.08 Å", "H2 and H3": "1 O at 0.99 to 1.01 Å, facing 1 O at 1.63 to 1.67 Å (O–H···O 143 to 179°)", "O1 and O4": "1 H at 0.99 to 1.01 Å and 1 C at 1.30 to 1.32 Å", "O2": "1 C at 1.23 Å", "O3 and O5": "1 N at 1.23 to 1.24 Å", "N": "2 O at 1.23 and 1.24 Å (122° apart) and 1 C at 1.43 Å", "Br1 and Br2": "1 C at 1.88 to 1.89 Å"}, "lowest_mixture_of_other_formulas": [{"formula": "CO2", "space_group": "Pa-3", "share_of_atoms": 0.417, "formation_energy_eV_per_atom": -1.384, "structure_is_from": "the Materials Project"}, {"formula": "NH4Br3", "space_group": "Pnma", "share_of_atoms": 0.278, "formation_energy_eV_per_atom": -0.467, "structure_is_by_analogy": true}, {"formula": "C", "share_of_atoms": 0.25}, {"formula": "NH4Br", "space_group": "P-43m", "share_of_atoms": 0.042, "formation_energy_eV_per_atom": -0.6, "structure_is_from": "the Materials Project"}, {"formula": "N2", "space_group": "P4_2/mnm", "share_of_atoms": 0.014, "formation_energy_eV_per_atom": -0.047, "structure_is_from": "the Materials Project"}], "energy_above_that_mixture_meV_per_atom": 401}, "structure": {"cell": {"a": 7.577, "b": 14.936, "c": 8.401, "beta": 110.07}, "sites": [["C", "4e", 0.0806, 0.1091, 0.2604], ["C", "4e", 0.1035, 0.021, 0.3093], ["C", "4e", 0.1792, 0.1781, 0.3685], ["C", "4e", 0.2213, 0.5018, 0.9725], ["C", "4e", 0.2981, 0.1526, 0.5321], ["C", "4e", 0.3147, 0.063, 0.5878], ["C", "4e", 0.4053, 0.0388, 0.7715], ["H", "4e", 0.0274, 0.5308, 0.723], ["H", "4e", 0.2329, 0.1996, 0.9052], ["H", "4e", 0.3933, 0.0231, 0.068], ["O", "4e", 0.1555, 0.2387, 0.8121], ["O", "4e", 0.3207, 0.0538, 0.87], ["O", "4e", 0.3911, 0.2013, 0.1006], ["O", "4e", 0.4362, 0.0039, 0.1905], ["O", "4e", 0.4696, 0.6943, 0.7227], ["N", "4e", 0.4126, 0.2187, 0.6434], ["Br", "4e", 0.0901, 0.6399, 0.4541], ["Br", "4e", 0.2449, 0.6247, 0.0295]], "relaxed_in": "r²SCAN+rVV10", "before_relaxation": {"source": "a measured one from the Crystallography Open Database", "space_group": "P2_1/c", "cell": {"a": 7.708, "b": 15.02, "c": 8.523, "beta": 110.83}, "sites": [["C", "4e", 0.0874, 0.1093, 0.2614], ["C", "4e", 0.1054, 0.0215, 0.3103], ["C", "4e", 0.187, 0.1773, 0.3686], ["C", "4e", 0.2202, 0.5013, 0.9732], ["C", "4e", 0.3033, 0.1519, 0.5303], ["C", "4e", 0.3158, 0.0632, 0.5869], ["C", "4e", 0.4053, 0.0389, 0.7699], ["H", "4e", 0.04, 0.5235, 0.7338], ["H", "4e", 0.218, 0.2066, 0.886], ["H", "4e", 0.397, 0.017, 0.092], ["O", "4e", 0.1644, 0.2397, 0.8085], ["O", "4e", 0.3251, 0.0548, 0.8673], ["O", "4e", 0.4005, 0.2027, 0.1007], ["O", "4e", 0.438, 0.0044, 0.1924], ["O", "4e", 0.4609, 0.6924, 0.7266], ["N", "4e", 0.4219, 0.2179, 0.6424], ["Br", "4e", 0.0786, 0.6399, 0.4533], ["Br", "4e", 0.2376, 0.623, 0.0323]]}}, "measured": ["Measured at 100 K: a = 7.708 Å, b = 15.020 Å, c = 8.523 Å and β = 110.83° (Li et al., Dalton transactions, 2012; COD 7019931). The relaxed volume is 3.2% smaller. In the measured cell, the relaxed fractional coordinates put every atom but H within 0.09 Å of its measured place, and every H within 0.22 Å. A measured place of H is often rough, above all where it was found with X-rays, which hardly see H and put it too near the atom that it is bonded to."], "notes_on_the_results": {"notes": ["DFT reaches this structure both by itself and after a learned potential has taken the relaxation's first steps. No distortion of lower symmetry was looked for, except any that an order of spins or orbitals brings, so the crystal may be unstable against one.", "The strongest bonds, judged by their lengths, form separate C₇H₃O₅NBr₂ groups, and the shortest contact between those is H–O at 1.63 Å. Between atoms other than H it is O–O at 2.64 Å.", "No moments survive from a start with parallel spins.", "The band gap is indirect, from a point near k = (0.08, 0.08, −0.47) to the zone-boundary point k = (0.5, 0, 0). The least direct gap lies at Γ. Here k is in the reciprocal axes of the conventional cell.", "In our tests on crystals of molecules, so narrow a gap in r²SCAN+rVV10 was typically 25 to 40% narrower than HSE06's, which may itself be too narrow."]}, "run_times": {"relaxation_and_ground_state": ["The learned potential PET-MAD, first guess at the structure, which DFT may not use (72 atoms): 41 s on 4 vCPUs (AMD EPYC).", "r²SCAN+rVV10 single point, 2 runs (72 atoms, 12 k-points, spin-polarised): 21 to 38 s each on 16 vCPUs (Intel Xeon).", "r²SCAN+rVV10 relaxation, 5 runs (72 atoms): from 16 s (12 k-points, 2 steps) to 1.9 min (12 k-points, 12 steps) on 16 vCPUs (Intel Xeon), summing to 5.1 min.", "r²SCAN+rVV10 single point with band energies, 2 runs (72 atoms, 12 k-points): 31 s (bands at 35 k-points) and 34 s (bands at 50 k-points) on 16 vCPUs (Intel Xeon).", "Together these used 2.0 vCPU-hours."]}}